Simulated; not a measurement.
{"formula": "Na2MnHfS4", "space_group": "P2/m", "property": "band gap", "method": {"name": "HSE06, without phonons or spin–orbit coupling, but for the values that name the coupling", "program": "dft", "known_error": "In our tests on eight chalcogenides of divalent manganese, HSE06 missed the measured gap by 0.3 eV on average, and was about 1 eV too narrow in the one oxide."}, "notes": ["Whether the gap is direct is judged in the zone of the magnetic cell, which is twice as large as the crystal's primitive cell and folds its bands.", "That is with the moments along c, and is only an estimate, since a magnet's band edges may be other states in the two methods.", "The remaining notes are on the crystal's structure and ground state.", "r²SCAN can choose the wrong magnetic order, or give one to a crystal that really has none."], "values": {"band_gap_eV": 1.52, "gap_type": "indirect, but nearly direct", "least_direct_gap_eV": 1.55, "band_gap_with_spin_orbit_eV": 1.52}, "structure": {"cell": {"a": 6.501, "b": 3.737, "c": 6.904, "beta": 108.4}, "sites": [["Na", "1a", 0, 0, 0], ["Na", "1e", 0.5, 0.5, 0], ["Mn", "1f", 0, 0.5, 0.5], ["Hf", "1g", 0.5, 0, 0.5], ["S", "2m", 0.2439, 0, 0.7122], ["S", "2n", 0.2688, 0.5, 0.2798]], "relaxed_in": "r²SCAN", "starting_structure": "a calculated one from the Alexandria database"}, "ground_state": {"method": "r²SCAN", "program": "dft", "energy_above_hull_meV_per_atom": 26, "band_gap_eV": 0.72, "band_gap_with_spin_orbit_eV": 0.72, "magnetic_order": "antiferromagnetic"}, "notes_on_the_results": {"notes": ["Spin–orbit coupling doesn't change the gap in r²SCAN on this structure, and so is taken not to change HSE06's."]}, "run_times": {"this_property": ["HSE06 single point with band energies (16 atoms, 24 k-points, bands at 7 k-points, spin-polarised): 41 s on 16 vCPUs (Intel Xeon)."]}}